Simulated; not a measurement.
{"formula": "Rb2HfSe3", "space_group": "Cmcm", "property": "orbital make-up of the electronic states", "method": {"name": "r²SCAN+rVV10, with Löwdin's projections of the states", "program": "our DFT code", "known_error": "In our tests on 61 crystals, our DFT code and VASP agreed within 0.05 eV on a centre and 1 point on a share nine times in ten, but another choice of orbitals often changes a share by 10 to 60% of itself, and typically moves a centre by 0.1 eV, or by 0.3 for an early metal's d and 0.7 for a metal's p."}, "notes": ["Our DFT code projects the states on free atoms' orbitals, made orthogonal by Löwdin's method, and our own script averages over energy, so counts and shares are approximate.", "A shell's centre is the mean energy of the middle 80% of its filled states, over all its element's atoms, and its marks are the means around their 10% and 90% points. Its count includes its share of the bonds, so a formally empty shell has one too.", "Energies are from the valence-band top, and states are counted down to −17 eV. A shell may have gaps between its marks, so its centre is a mean and needn't be a level. Weight in a distant band can pull a mark far out, and the centre too.", "The shares of the highest filled and the lowest empty state are means over any states that are degenerate with them. Those within 0.3 eV can differ, since a flatter band nearby can outweigh that state.", "The rest of the states lies in shells that aren't named, such as most elements' outer s, or in no orbital, as between the atoms. Most metals' empty p shells aren't projected on, so their neighbours' counts and shares take in part of that weight.", "These states are calculated without spin–orbit coupling, which would split Hf 5d, Rb 4p and Se 4p.", "The remaining notes are on the crystal's structure and ground state.", "The gap in r²SCAN+rVV10 is typically 20 to 30% too narrow, by our tests."], "values": {"filled_shells": {"Rb 4p": {"electrons_per_atom": 6.0, "centre_eV": -10.8, "lower_mark_eV": -11.1, "upper_mark_eV": -10.7}, "Hf 5d": {"electrons_per_atom": 2.7, "centre_eV": null, "lower_mark_eV": null, "upper_mark_eV": -1.2}, "Se 4p": {"electrons_per_atom": 4.9, "centre_eV": -1.76, "lower_mark_eV": -3.2, "upper_mark_eV": -0.6}}, "shares_within_0.3_eV_of_the_valence_band_top_percent": {"Se 4p": 93, "Hf 5d": 5, "the rest": 2}, "shares_within_0.3_eV_of_the_conduction_band_bottom_percent": {"Hf 5d": 77, "Se 4p": 10, "the rest": 14}, "shares_of_the_highest_filled_state_percent": {"Se 4p": 96, "Hf 5d": 2, "the rest": 2}, "shares_of_the_lowest_empty_state_percent": {"Hf 5d": 78, "Se 4p": 7, "the rest": 15}}, "structure": {"cell": {"a": 12.499, "b": 9.117, "c": 7.063}, "sites": [["Rb", "8g", 0.1553, 0.1664, 0.25], ["Hf", "4c", 0, 0.584, 0.25], ["Se", "4c", 0, 0.8533, 0.25], ["Se", "8e", 0.3566, 0, 0]], "relaxed_in": "r²SCAN+rVV10", "starting_structure": "a calculated one, made by putting other elements into a structure from the Materials Project or the Crystallography Open Database and relaxing it with the learned potential PET-OMat"}, "ground_state": {"method": "r²SCAN+rVV10", "program": "our DFT code", "energy_above_hull_meV_per_atom": 0, "magnetic_order": "none"}, "notes_on_the_results": {"notes": ["Part of Hf 5d lies far down, among the s bands, which pull its lower mark down to −9.5 eV, and can pull its centre too, which comes out at −2.67 eV, so neither is given as a value.", "The highest energy at which Rb 4p holds most of the states is −10.52 eV, and the next band begins 6.30 eV above that."]}, "run_times": {"this_property": ["Our DFT code, r²SCAN+rVV10 single point with density of states (12 atoms, 4×4×4 k-mesh, 8×8×8 k-mesh for the density of states): 27 s on 16 vCPUs (AMD EPYC)."]}}